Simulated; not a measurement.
{"formula": "AgPaSe3", "space_group": "C2/m", "property": "electric field gradients and quadrupole couplings", "method": {"name": "r²SCAN+rVV10", "program": "dft", "known_error": "In our tests on 74 crystals, 83 quadrupole couplings of various elements lay typically 10% from the measured ones, and within 25% four times in five, though small ones can be far off."}, "notes": ["The gradients are for atoms at rest. Vzz is the tensor's principal value of largest size. A site's number counts its element's sites in the structure's order. The gradients are calculated with harder PAW data than usual, which can change the gradients at elements other than Pa by about a tenth.", "Spin–orbit coupling is left out, which can move the gradients at and beside Pa. In our tests it moved some heavy elements' by next to nothing, and Bi's in Bi₂Se₃ by over half.", "The remaining notes are on the crystal's structure and ground state.", "Few compounds of Pa have been made, so a missing competing phase is likelier than usual.", "r²SCAN+rVV10 puts Cu's and Ag's filled d levels too high, so such a compound's gap is typically 0.6 to 1.1 eV too narrow, and can close.", "With spin–orbit coupling a gap in r²SCAN+rVV10 is usually too narrow, so it needn't be nearer the real one than the gap without."], "caution": "Some of these results are doubtful; see the notes after them.", "values": {"sites": {"Ag": {"Vzz_1e21_V_per_m2": 4.75, "asymmetry": 0.41}, "Pa": {"Vzz_1e21_V_per_m2": 20.5, "asymmetry": 0.48, "Vzz_axis": "at 56° to its shortest bond (to Se)"}, "Se1": {"Vzz_1e21_V_per_m2": -4.8, "asymmetry": 0.14}, "Se2": {"Vzz_1e21_V_per_m2": 8.92, "asymmetry": 0.84}}}, "structure": {"cell": {"a": 7.198, "b": 12.333, "c": 6.592, "beta": 113.81}, "sites": [["Ag", "4g", 0, 0.1747, 0], ["Pa", "4h", 0, 0.3335, 0.5], ["Se", "4i", 0.2673, 0, 0.2381], ["Se", "8j", 0.2452, 0.3322, 0.2643]], "relaxed_in": "r²SCAN+rVV10", "starting_structure": "a calculated one from the Alexandria database"}, "ground_state": {"method": "r²SCAN+rVV10", "program": "dft", "energy_above_hull_meV_per_atom": 36, "magnetic_order": "none"}, "notes_on_the_results": {"notes": ["Where the asymmetry is near 1, Vzz's sign and axis say little.", "The remaining notes are on the crystal's structure and ground state.", "The crystal lies 36 meV per atom above another structure of this formula, one from our own calculations in space group Cmcm."]}, "run_times": {"this_property": ["r²SCAN+rVV10 single point with electric field gradients (10 atoms, 135 k-points, 800 eV cutoff): 95 s on 4 vCPUs (AMD EPYC)."]}}